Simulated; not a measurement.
{"formula": "RbMoO(PO4)Cl", "space_group": "P4/nmm", "property": "band gap and magnetic moments under pressure", "method": {"name": "r²SCAN+U (U = 2.7 eV on Mo), from cells of slightly less and more volume with the shape and atoms relaxed, at 0 K", "program": "dft", "known_error": "In our tests of r²SCAN on nine mostly stiff crystals without moments, the gap's dE/d ln V was on average 1.0 eV from the measured one and its dE/dP 7 meV per GPa, though a soft crystal's error per GPa can be many times that, and those tests say nothing of a magnet's slopes."}, "notes": ["The remaining notes are on the crystal's structure and ground state.", "The gap in r²SCAN+U may be too narrow, but a U on Mo or W can also open a gap in a crystal that is really a metal.", "r²SCAN+U can choose the wrong magnetic order, or give one to a crystal that really has none.", "A U can give moments to a compound with one d electron that really has none, as it does the metal SrVO₃, and VO₂, whose ions really pair."], "caution": "Some of these results are doubtful; see the notes after them.", "structure": {"origin_choice": 2, "cell": {"a": 6.486, "c": 7.547}, "sites": [["Rb", "2a", 0.75, 0.25, 0], ["Mo", "2c", 0.25, 0.25, 0.4121], ["P", "2b", 0.75, 0.25, 0.5], ["O", "2c", 0.25, 0.25, 0.6321], ["O", "8i", 0.25, 0.5618, 0.3764], ["Cl", "2c", 0.25, 0.25, 0.0649]], "relaxed_in": "r²SCAN+U (U = 2.7 eV on Mo)", "starting_structure": "a calculated one from the Materials Project"}, "values": {"gap_slope_with_pressure_meV_per_GPa": 17.9, "gap_slope_with_log_volume_eV": -0.68, "least_direct_gap_slope_with_log_volume_eV": -0.71, "log_moment_slope_with_log_volume": 0.06, "hydrostatic_bulk_modulus_GPa": 38.0}, "ground_state": {"method": "r²SCAN+U", "program": "dft", "energy_above_hull_meV_per_atom": 0, "band_gap_eV": 2.33, "magnetic_order": "antiferromagnetic"}, "notes_on_the_results": {"notes": ["With 2% less and more volume (steps of 0.02 in ln V), and the shape and atoms relaxed, in the same magnetic order, the pressure changes by +0.84 and −0.68 GPa, which is a bulk modulus of 38.0 GPa. Each 1% of volume changes a by 0.12% and c by 0.76%.", "The r²SCAN+U gap changes by +13 meV when squeezed and by −14 meV when stretched, so dE/d ln V is −0.68 eV and dE/dP is 17.9 meV per GPa.", "The least direct gap changes by +14 meV when squeezed and by −14 meV when stretched, so its dE/d ln V is −0.71 eV and its dE/dP is 18.7 meV per GPa.", "The integral of the spin density's size, which is 0.14 μB per atom, changes by −0.13% when squeezed and by +0.10% when stretched, so d ln m/d ln V is 0.06.", "Its elastic constants didn't settle whether the structure is mechanically stable, and these results are for it with its symmetry kept.", "A slope of under 1 eV in the volume is within the method's error, so even its sign is unsure."]}, "run_times": {"this_property": ["r²SCAN+U relaxation in a fixed cell, 8 runs (36 atoms, 75 k-points, spin-polarised): from 25 s (3 steps) to 91 s (6 steps) on 16 vCPUs (AMD EPYC), summing to 6.6 min.", "r²SCAN+U single point with band energies, 3 runs (36 atoms, 75 k-points, bands at 24 k-points, spin-polarised): 32 to 39 s each on 16 vCPUs (AMD EPYC), summing to 1.8 min.", "Together these used 2.2 vCPU-hours."]}}